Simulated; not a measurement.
{"formula": "ScFe2BC", "space_group": "Cmcm", "property": "magnetic moments under pressure", "method": {"name": "r²SCAN, from cells of slightly less and more volume with the shape and atoms relaxed, at 0 K", "program": "dft", "known_error": "In our tests of r²SCAN on three strongly magnetic metals, the net moment's fall with pressure was within 12% of the measured one in two of them, but three times too small in YFe₂, and in 29 crystals whose d ln m/d ln V was 1 or more, another meta-GGA found no magnetic order in half, and typically differed by a factor of two in the rest."}, "notes": ["The remaining notes are on the crystal's structure and ground state.", "r²SCAN puts the magnetic metals Cr, Fe and Co too low in energy beside many of their compounds, so one that has been made can seem unstable, most of all where that element is among its competing phases.", "r²SCAN can give a metal moments that are too large, or that the real one lacks, and can choose the wrong order."], "values": {"log_moment_slope_with_log_volume": 1.83, "hydrostatic_bulk_modulus_GPa": 183}, "structure": {"cell": {"a": 3.259, "b": 10.097, "c": 6.523}, "sites": [["Sc", "4c", 0, 0.4593, 0.25], ["Fe", "8f", 0, 0.1737, 0.0609], ["B", "4c", 0, 0.7352, 0.25], ["C", "4a", 0, 0, 0]], "relaxed_in": "r²SCAN", "starting_structure": "a calculated one, made by putting other elements into a structure from the Materials Project or the Crystallography Open Database and relaxing it with the learned potential PET-OMat"}, "ground_state": {"method": "r²SCAN", "program": "dft", "energy_above_hull_meV_per_atom": 75, "magnetic_order": "antiferromagnetic"}, "notes_on_the_results": {"notes": ["With 2% less and more volume (steps of 0.02 in ln V), and the shape and atoms relaxed, in the same magnetic order, the pressure changes by +3.81 and −3.51 GPa, which is a bulk modulus of 183 GPa. Each 1% of volume changes a by 0.37%, b by 0.34% and c by 0.29%.", "The integral of the spin density's size, which is 0.89 μB per atom, changes by −3.76% when squeezed and by +3.56% when stretched, so d ln m/d ln V is 1.83."]}, "run_times": {"this_property": ["r²SCAN relaxation in a fixed cell, 6 runs (20 atoms, 432 k-points, spin-polarised): from 25 s (2 steps) to 43 s (4 steps) on 16 vCPUs (AMD EPYC), summing to 3.5 min."]}}